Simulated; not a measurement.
{"material": "AlN with Y on 50% of the cation sites, stress-free", "wanted": "its permittivity, stiffness and piezoelectric constants", "series": ["AlN with 24 X on cation sites, in a cell of 48 formula units, stress-free: the element X changes", "AlN with n Y on cation sites, in a cell of 48 formula units, stress-free: the number n changes"], "method": "Plane-wave PAW DFT in our DFT code, at 0 K, in a neutral periodic cell of 48 formula units, Al24Y24N48, with a smooth cutoff centred at 570 eV (510 in HSE06). Structures were searched with the learned potential PET-MAD, and relaxed on the forces of r²SCAN+rVV10. The cations are in one fixed quasi-random arrangement. The cell's a and c are relaxed, and it keeps its hexagonal shape. Values in r²SCAN, PBEsol, LDA and HSE06 are each relaxed again in that functional, on its own lattice. Gaps are between the last filled and the first empty level on four k-points that include Γ, after a search for lower electronic states. Optical permittivities and Born charges are by perturbation theory, on k-points that our DFT code refines. The ions' harmonic response, the stiffness and the Berry phases are by finite differences on the k-point (¼, ¼, ¼), and in HSE06 on those four points.", "definitions": "Permittivities are relative and at fixed strain, stiffnesses are at fixed field, and piezoelectric constants are the proper ones. All are those of one domain, with no part from moving walls, hopping defects or a change of phase. Axis 3 is c, from a cation to the anion that it bonds along c, and the tensors are averaged about it. d33f = e33/C33 and e31f = e31 − e33·C13/C33 are a clamped film's, kt² = e33²/(e33² + ε₀·ε33·C33), and the sound speed is the longitudinal one at open circuit. The effective polar frequency is that at which one vibration with all the Born charges' strength would give the ions' part of the permittivity. The shifts are means along axis 3, for a field or a strain along it, and linearity is tested only there. Coordinations are Hoppe's effective ones.", "known_errors": ["Mean errors of r²SCAN+rVV10 against measurements at room temperature, with marks that were set beforehand: undoped wurtzites' stiffness, 5% on 15 values (mark 10%); undoped wurtzites' piezoelectric constants, 17% on 6 values (mark 20%); undoped wurtzites' static permittivity, 8% on 5 values (mark 15%); AlScN's stiffness, 5% on 14 values (mark 10%) and 8% on 6 changes with doping (mark 50%); AlScN's piezoelectric constants e, 10% on 11 values (mark 20%) and 22% on 2 changes with doping (mark 50%); AlScN's piezoelectric constants d, 13% on 7 values (mark 30%); d33 in wurtzite alloys other than AlScN, 57% on 4 values (mark 30%), which misses; their gain in d33, 37% on 6 changes with doping (mark 50%); AlN alloys' coupling, 36% on 7 values (mark 30%) and 65% on 2 changes with doping (mark 50%), which misses; AlN alloys' sound speed, 6% on 5 values (mark 7%) and 20% on 3 changes with doping (mark 50%); AlN alloys' static permittivity, 19% on 8 values (mark 20%); wurtzites' optical permittivity, 12% on 11 values (mark 10%) and 37% on 5 changes with doping (mark 50%), which misses.", "For AlN and its alloys alone, the sizes were off by these amounts: static permittivity −35 to +15% (9 values); constants e −13 to +24% (14 values); constants d −22 to +28% (9 values); coupling −4 to +94% (7 values); stiffness −16 to +14% (19 values); optical permittivity −6 to −3% (3 values).", "Most alloys' measured values are films' or resonators', and laboratories differ by up to about half, so that error may not all be the method's. Strained films, GaN's piezoelectric constants and hosts other than AlN, GaN and ZnO weren't checked against measurements.", "Against denser k-meshes, in three alloys, the semilocal permittivities, stiffnesses and e33 moved by 0.2% at most, and the shears' e by under 2%.", "In 8 polar cells VASP, along our DFT code's patterns of shifts, differed on average by 12.6% in the ions' part of ε33, 1.2% in e33 and 0.3% in C33.", "In 12 nitride alloys, the standard deviation between two or three quasi-random arrangements was 0 to 8% in e33, 1 to 12% in d33f and 0 to 5% in ε33."], "phases": {"wurtzite": {"static_permittivity_33": {"r²SCAN+rVV10": 16.33, "r²SCAN": 16.35, "PBEsol": 17.28, "LDA": 16.95, "HSE06": 16.43}, "static_permittivity_11": {"r²SCAN+rVV10": 11.54, "r²SCAN": 11.65, "PBEsol": 12.0, "LDA": 11.79, "HSE06": 11.43}, "optical_permittivity_33": {"r²SCAN+rVV10": 5.59, "r²SCAN": 5.55, "PBEsol": 6.2, "LDA": 6.15, "HSE06": 5.27}, "optical_permittivity_11": {"r²SCAN+rVV10": 5.49, "r²SCAN": 5.45, "PBEsol": 6.03, "LDA": 6.02, "HSE06": 5.14}, "e33_C_per_m2": {"r²SCAN+rVV10": 2.64, "r²SCAN": 2.56, "PBEsol": 2.77, "LDA": 2.86, "HSE06": 2.67}, "e31_C_per_m2": {"r²SCAN+rVV10": -0.77, "r²SCAN": -0.76, "PBEsol": -0.75, "LDA": -0.78, "HSE06": -0.78}, "e15_C_per_m2": {"r²SCAN+rVV10": -0.28, "r²SCAN": -0.27, "PBEsol": -0.28, "LDA": -0.29, "HSE06": -0.25}, "d33_pm_per_V": {"r²SCAN+rVV10": 33.0, "r²SCAN": 32.2, "PBEsol": 39.2, "LDA": 38.3, "HSE06": 34.7}, "d31_pm_per_V": {"r²SCAN+rVV10": -13.6, "r²SCAN": -13.4, "PBEsol": -15.6, "LDA": -15.2, "HSE06": -14.4}, "d15_pm_per_V": {"r²SCAN+rVV10": -3.8, "r²SCAN": -3.5, "PBEsol": -3.7, "LDA": -3.8, "HSE06": -3.2}, "d33f_pm_per_V": {"r²SCAN+rVV10": 15.17, "r²SCAN": 14.75, "PBEsol": 17.29, "LDA": 16.97, "HSE06": 15.51}, "e31f_C_per_m2": {"r²SCAN+rVV10": -2.51, "r²SCAN": -2.43, "PBEsol": -2.7, "LDA": -2.78, "HSE06": -2.56}, "thickness_coupling_kt2_percent": {"r²SCAN+rVV10": 21.7, "r²SCAN": 20.7, "PBEsol": 23.8, "LDA": 24.5, "HSE06": 22.1}, "C33_GPa": {"r²SCAN+rVV10": 174, "r²SCAN": 173, "PBEsol": 160, "LDA": 169, "HSE06": 172}, "C11_GPa": {"r²SCAN+rVV10": 207, "r²SCAN": 206, "PBEsol": 202, "LDA": 212, "HSE06": 207}, "C12_GPa": {"r²SCAN+rVV10": 129, "r²SCAN": 123, "PBEsol": 128, "LDA": 136, "HSE06": 123}, "C13_GPa": {"r²SCAN+rVV10": 115, "r²SCAN": 113, "PBEsol": 112, "LDA": 118, "HSE06": 114}, "C44_GPa": {"r²SCAN+rVV10": 76, "r²SCAN": 75, "PBEsol": 74, "LDA": 76, "HSE06": 79}, "sound_speed_along_c_km_per_s": {"r²SCAN+rVV10": 7.15, "r²SCAN": 7.11, "PBEsol": 6.94, "LDA": 7.06, "HSE06": 7.12}, "gap_eV": {"r²SCAN+rVV10": 2.62, "r²SCAN": 2.67, "PBEsol": 2.24, "LDA": 2.18, "HSE06": 3.39}, "lattice_constants_A": {"r²SCAN+rVV10": [3.511, 5.143], "r²SCAN": [3.515, 5.165], "PBEsol": [3.512, 5.112], "LDA": [3.487, 5.062], "HSE06": [3.514, 5.137]}, "what_explains_them_in_r²SCAN+rVV10": {"c_over_a": 1.465, "mean_u": 0.4088, "least_and_most_buckling_of_a_column_A": [0.15, 0.7], "volume_per_cation_site_A3": 27.46, "density_g_per_cm3": 4.351, "by_element": {"Al": {"coordination": 3.8, "bond_A": 1.924, "bader_charge_e": 2.47, "born_charge_11_33_e": [2.65, 2.73], "shift_against_N_pm_per_MV_per_cm": 0.37, "shift_against_N_pm_per_percent_of_strain": 1.11}, "Y": {"coordination": 4.1, "bond_A": 2.26, "bader_charge_e": 1.96, "born_charge_11_33_e": [3.16, 3.39], "shift_against_N_pm_per_MV_per_cm": 0.66, "shift_against_N_pm_per_percent_of_strain": 2.29}, "N": {"coordination": 3.3, "bond_A": 2.023, "bader_charge_e": -2.22, "born_charge_11_33_e": [-2.9, -3.06]}}, "largest_shear_stress_that_the_held_shape_leaves_GPa": 0.7, "effective_polar_frequency_11_33_per_cm": [485, 382], "ions'_part_of_the_permittivity_33": {"linear": 10.75, "between fields of ±1 MV/cm": 10.74}, "with_the_ions_clamped": {"e33_C_per_m2": -0.44, "C33_GPa": 313}, "ions'_part_of_e33_C_per_m2": {"linear": 3.08, "between strains of ±0.5%": 3.09}}, "second_code": {"method": "VASP 6.6.1, in r²SCAN+rVV10 at 600 eV on a shifted 2×2×2 k-mesh, from its own forces, stresses and Berry phases at our DFT code's structure, with the ions free only along our DFT code's patterns of shifts", "ions'_part_of_the_permittivity_33": {"our DFT code": 10.75, "VASP": 10.44}, "e33_C_per_m2": {"our DFT code": 2.64, "VASP": 2.64}, "C33_GPa": {"our DFT code": 174, "VASP": 174}}}}, "changes": {"from": "AlN, stress-free", "the wurtzite phase's static permittivity along c": {"r²SCAN+rVV10": 7.18, "r²SCAN": 7.18, "PBEsol": 7.49, "LDA": 7.42, "HSE06": 7.28, "methods_agree_on_the_sign": "yes"}, "the wurtzite phase's e33, in C/m²": {"r²SCAN+rVV10": 1.13, "r²SCAN": 1.1, "PBEsol": 1.18, "LDA": 1.22, "HSE06": 1.14, "methods_agree_on_the_sign": "yes"}, "the wurtzite phase's d33 with its plane clamped, in pm/V": {"r²SCAN+rVV10": 11.25, "r²SCAN": 10.94, "PBEsol": 12.81, "LDA": 12.54, "HSE06": 11.49, "methods_agree_on_the_sign": "yes"}, "the wurtzite phase's thickness coupling kt², in %": {"r²SCAN+rVV10": 14.9, "r²SCAN": 14.3, "PBEsol": 16.2, "LDA": 16.6, "HSE06": 15.0, "methods_agree_on_the_sign": "yes"}, "the wurtzite phase's C33, in GPa": {"r²SCAN+rVV10": -210, "r²SCAN": -211, "PBEsol": -194, "LDA": -202, "HSE06": -209, "methods_agree_on_the_sign": "yes"}}, "r²SCAN+rVV10_structure_of_the_wurtzite_phase": {"cell_A": [[10.534, 0.0, 0.0], [0.0, 12.163, 0.0], [0.0, 0.0, 10.286]], "fractional_positions": {"Al": "0.9958 0.0086 0.9987; 0.1634 0.2398 0.9971; 0.9962 0.0280 0.5065; 0.1356 0.2599 0.5132; 0.9904 0.1783 0.7579; 0.1473 0.4058 0.7605; 0.9875 0.6621 0.2689; 0.9868 0.4815 0.5218; 0.9928 0.6543 0.7471; 0.3400 0.1850 0.2680; 0.5033 0.4106 0.2668; 0.5209 0.2548 0.5095; 0.5246 0.9244 0.2649; 0.5145 0.9315 0.7513; 0.8306 0.2514 0.9889; 0.6772 0.0166 0.5100; 0.8342 0.2506 0.5210; 0.6773 0.1698 0.7478; 0.8263 0.4092 0.7501; 0.6639 0.4893 0.9993; 0.8341 0.9163 0.2754; 0.6816 0.4875 0.5138; 0.8314 0.6866 0.5184; 0.6856 0.6525 0.7639", "Y": "0.9924 0.1651 0.2377; 0.1507 0.4080 0.2379; 0.9794 0.4931 0.9777; 0.1527 0.7533 0.0043; 0.1559 0.9310 0.2407; 0.1391 0.7553 0.4892; 0.1612 0.9307 0.7488; 0.3468 0.0174 0.0087; 0.5076 0.2573 0.9930; 0.3477 0.0121 0.4785; 0.3283 0.1786 0.7227; 0.5100 0.4223 0.7307; 0.3298 0.4877 0.9956; 0.5102 0.7531 0.9781; 0.3371 0.6692 0.2570; 0.3215 0.4777 0.4895; 0.5273 0.7552 0.5100; 0.3226 0.6652 0.7344; 0.6956 0.0017 0.9866; 0.6627 0.1603 0.2541; 0.8202 0.4177 0.2574; 0.8458 0.7578 0.0022; 0.6724 0.6636 0.2389; 0.8419 0.9124 0.7055", "N": "0.9671 0.9928 0.1830; 0.1856 0.2283 0.1846; 0.9890 0.1799 0.4569; 0.1267 0.4051 0.4535; 0.0023 0.0363 0.6882; 0.1320 0.2619 0.6957; 0.9965 0.1693 0.9516; 0.1520 0.3904 0.9518; 0.9830 0.5218 0.1925; 0.1431 0.7438 0.2388; 0.9797 0.6312 0.4555; 0.1444 0.9430 0.4595; 0.9920 0.4905 0.7145; 0.1343 0.7481 0.7091; 0.9977 0.6635 0.9254; 0.1582 0.9391 0.9799; 0.3694 0.0227 0.2384; 0.4870 0.2617 0.2159; 0.3325 0.2050 0.4647; 0.5308 0.4080 0.4624; 0.3562 0.9920 0.7015; 0.5267 0.2445 0.6956; 0.3199 0.1855 0.9363; 0.5137 0.4290 0.9399; 0.3437 0.4843 0.2404; 0.5037 0.7750 0.2136; 0.3347 0.6691 0.4848; 0.5394 0.9319 0.4489; 0.3020 0.4806 0.7163; 0.5343 0.7508 0.7302; 0.3276 0.6662 0.9634; 0.5133 0.9283 0.9317; 0.6805 0.9794 0.2057; 0.8250 0.2539 0.1722; 0.6759 0.1737 0.4695; 0.8321 0.4049 0.4781; 0.6619 0.0145 0.6984; 0.8327 0.2517 0.7057; 0.6866 0.1744 0.9339; 0.8033 0.4003 0.9365; 0.6390 0.4861 0.1845; 0.8536 0.7615 0.2270; 0.6829 0.6348 0.4522; 0.8398 0.9503 0.4623; 0.6933 0.5065 0.6951; 0.8352 0.7193 0.6929; 0.6848 0.6417 0.9534; 0.8717 0.9225 0.9192"}}, "run_times": ["one phase's search with PET-MAD, and its r²SCAN+rVV10 relaxations in our DFT code (96 atoms): 217 s on 4 vCPUs (AMD EPYC).", "one phase's search with PET-MAD, and its r²SCAN+rVV10 relaxations in our DFT code (96 atoms): 184 s on 8 vCPUs (AMD EPYC).", "r²SCAN+rVV10 relaxations and responses to fields and strains, for 1 phase, in our DFT code (96 atoms): 1,323 s on 8 vCPUs (AMD EPYC).", "the phases relaxed again in r²SCAN, in our DFT code, with steps from PET-MAD (96 atoms): 58 s on 4 vCPUs (AMD EPYC).", "r²SCAN relaxations and responses to fields and strains, for 1 phase, in our DFT code (96 atoms): 1,048 s on 8 vCPUs (AMD EPYC).", "the phases relaxed again in PBEsol, in our DFT code, with steps from PET-MAD (96 atoms): 55 s on 4 vCPUs (AMD EPYC).", "PBEsol relaxations and responses to fields and strains, for 1 phase, in our DFT code (96 atoms): 565 s on 8 vCPUs (AMD EPYC).", "the phases relaxed again in LDA, in our DFT code, with steps from PET-MAD (96 atoms): 68 s on 4 vCPUs (AMD EPYC).", "LDA relaxations and responses to fields and strains, for 1 phase, in our DFT code (96 atoms): 507 s on 8 vCPUs (AMD EPYC).", "HSE06 relaxations and responses to fields and strains, for 1 phase, in our DFT code (96 atoms): 176 s on one H200."]}